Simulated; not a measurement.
{"material": "amorphous SiO₂/largely crystalline HfO₂ with an oxide layer of 50% Sc and 50% Y", "family": "dipole layers between amorphous silica and largely crystalline hafnia", "design": {"dopant": "Y", "codopant": "Sc", "share": 50}, "added_cations_1e14_per_cm2": {"Sc": 3.63, "Y": 3.63}, "method": "Learned potentials made this structure. NEP89 quenched the two films, and PET-MAD relaxed them, and then, with every mass set to 25 u, melted the middle of the stack at 5000 K, held it at 3200 K for 4.5 ps, cooled it to 1400 K in 9 ps and then to 100 K, and relaxed it. r²SCAN at 500 eV (PAW, Γ point, dipole correction) then relaxed it for up to 12 steps, towards 0.12 eV/Å. Atoms tagged 0 stayed where the potentials put them, and those tagged 2 moved as one body. The undoped stacks' and crystalline oxides' values were calculated beforehand in the DFT code, with the same PAW files. A threshold shift is the vacuum step of a blank, which is the same stack with a layer of HfO₂, less this stack's.", "check_against_measurements": "This method missed its check: for six elements, differences between mean shifts were 0.32 V off, where 0.25 was allowed and predicting no change gives 0.44. That supports a large change's direction, and not its size. The other quantities are unchecked. Measured with Sc alone, in other stacks: −0.05 V for a whole film of its oxide, with fixed charge taken out (Adachi et al., ECS Transactions 11(4), 157, 2007). Measured with Y alone, in other stacks: −0.14 V for 0.1 nm of its oxide, and −0.22 V for 0.7 nm (Zheng et al., IEEE Transactions on Electron Devices, 2022).", "limits": "There is no silicon channel, gate metal or fixed charge, and the layer was put at the interface by hand. The potentials have no explicit long-range electrostatics. PET-MAD's energies favour large dipoles more than r²SCAN's do, so it probably exaggerates differences between layers. The slab's free faces can set its gap. The melt's height is fixed by an assumed volume for each oxide, which the added thickness mostly repeats.", "note": "This is one small glass. Its step scatters from glass to glass by 0.6 to 1.2 V, depending on the layer, so only the mean of many is a prediction. A state's shares are as the DFT code divides it among the atoms, and another division would give other shares.", "zero_of_the_shifts": "The blank only adds HfO₂ to HfO₂, which should shift nothing, yet its vacuum step lies 0.26 ± 0.05 V from that of the stack with no layer, for an unknown cause. So the zero of these shifts is unsure by about that much, and those from the blank were mostly more negative than the measured ones.", "threshold_shift_of_all_cells_V": {"mean": -0.287, "standard_error": 0.081, "cells": 128, "mean_from_the_stack_with_no_layer": -0.023}, "r2SCAN": {"vacuum_step_hafnia_less_silica_eV": -2.638, "slab_gap_eV": 3.682, "highest_filled_state_shares": {"O": 0.95, "Si": 0.03, "Hf": 0.0, "Y": 0.02, "Sc": 0.0}, "lowest_empty_state_shares": {"O": 0.42, "Si": 0.0, "Hf": 0.43, "Y": 0.04, "Sc": 0.11}, "threshold_shift_V": 0.993, "largest_force_left_eV_per_angstrom": 0.418, "dopants": {"Sc": {"effective_coordination_number": 5.28, "oxygen_bond_angstrom": 2.085, "share_of_its_oxygens_on_Si": 0.27, "share_of_its_oxygens_on_Hf": 0.73}, "Y": {"effective_coordination_number": 4.92, "oxygen_bond_angstrom": 2.235, "share_of_its_oxygens_on_Si": 0.56, "share_of_its_oxygens_on_Hf": 0.44}}, "Si_O_Si_bridges": 41, "oxygens_on_one_Si": 14, "O_O_bonds": 0}, "structure_from_the_learned_potentials": {"cell_angstrom": [10.5, 10.5, 29.0], "elements": "O O O O O O Si Si Si O O O Si O Si Si Si Si O O O O O Si O O O Si O O Si O O O Si O O O Si O O Si O O O O O Si Si O Si O O O O O Si O O Si O Si O Si Si Si O O Si O O O O Hf Hf O Hf Hf O O Hf O O O Hf O O O O O O O Hf O Hf O O O O O Hf Hf O O O Hf Hf Hf O Hf O Hf O O O Hf O Hf O O O O O Hf O O O O O Hf O O Hf O Hf O O O Hf O O Hf Hf O O O Y Sc O Y Sc O O O Y O Sc O Y O Sc O O O", "tags": "11001100000011010001100001110101101101101100000100001011100001010101011112222112122221212122212121222122211211112112121221211112221211111111221211111111111111111111", "positions_angstrom": [[0.846, 6.155, 12.208], [3.209, 5.649, 10.906], [2.245, 6.961, 6.176], [9.739, 0.756, 5.389], [2.254, 1.849, 11.57], [7.518, 10.106, 9.947], [4.377, 3.445, 6.957], [8.325, 4.834, 6.738], [2.793, 5.748, 7.104], [3.972, 4.904, 6.325], [1.731, 2.239, 9.028], [9.006, 8.667, 5.717], [3.265, 2.649, 12.537], [3.996, 8.034, 10.707], [6.05, 4.673, 8.966], [4.54, 9.174, 11.759], [5.438, 9.182, 6.794], [8.047, 7.608, 6.514], [8.058, 1.578, 7.16], [1.125, 4.072, 10.704], [1.143, 0.023, 14.316], [2.16, 9.079, 7.927], [0.265, 2.458, 6.966], [9.608, 6.411, 8.749], [4.755, 3.789, 8.518], [6.696, 3.87, 10.192], [7.517, 3.211, 14.331], [10.016, 10.323, 14.634], [3.973, 8.956, 6.118], [7.36, 2.189, 11.954], [6.451, 1.424, 7.038], [4.716, 2.744, 11.857], [6.186, 4.621, 12.666], [10.213, 9.863, 7.596], [9.684, 6.04, 11.916], [10.2, 1.894, 11.02], [1.187, 9.284, 5.519], [5.537, 6.087, 9.61], [6.535, 4.472, 14.233], [9.506, 5.06, 7.85], [9.428, 6.089, 10.302], [1.933, 5.073, 11.68], [5.422, 9.258, 8.437], [1.712, 4.614, 7.576], [3.032, 2.526, 6.844], [6.487, 8.022, 6.387], [5.645, 2.652, 6.326], [4.024, 6.632, 9.891], [9.346, 2.083, 6.3], [3.34, 6.514, 8.417], [2.411, 8.58, 6.391], [6.914, 4.845, 7.584], [3.461, 10.128, 15.381], [8.411, 7.38, 8.123], [0.404, 9.49, 10.031], [3.313, 9.806, 12.731], [1.142, 2.457, 10.528], [0.404, 7.352, 8.52], [8.251, 6.157, 5.801], [1.647, 2.975, 7.598], [6.047, 0.08, 6.234], [2.75, 0.129, 14.012], [5.942, 1.275, 8.571], [6.254, 3.301, 11.644], [10.173, 9.781, 5.975], [6.019, 10.386, 9.474], [8.738, 3.546, 5.816], [5.045, 10.387, 10.792], [0.667, 8.96, 8.54], [9.29, 4.588, 12.497], [5.675, 7.736, 15.727], [0.795, 6.286, 17.947], [2.17, 7.442, 15.465], [2.313, 4.407, 22.078], [9.31, 4.401, 22.084], [0.561, 0.265, 21.787], [0.566, 6.99, 23.18], [7.553, 8.229, 19.487], [5.762, 9.365, 19.959], [7.564, 5.516, 21.8], [2.343, 0.197, 18.44], [7.564, 0.267, 21.794], [5.816, 5.846, 23.611], [0.546, 2.987, 21.596], [4.062, 1.737, 23.179], [7.728, 1.467, 18.029], [2.311, 0.597, 23.597], [9.421, 9.351, 19.902], [5.81, 3.035, 23.564], [3.92, 6.749, 17.547], [2.321, 8.29, 23.543], [4.08, 8.239, 21.591], [0.558, 1.738, 23.179], [4.103, 9.348, 17.896], [4.071, 6.992, 23.179], [7.614, 4.228, 17.731], [9.317, 8.288, 23.557], [5.262, 4.199, 15.267], [2.317, 5.85, 23.603], [2.305, 3.037, 23.546], [5.817, 9.652, 22.075], [0.641, 7.84, 19.478], [9.313, 0.592, 23.604], [4.066, 0.267, 21.785], [5.821, 8.288, 23.554], [4.161, 2.82, 19.511], [0.396, 7.58, 16.16], [5.816, 4.401, 22.087], [9.334, 4.189, 19.898], [2.611, 5.318, 18.118], [0.651, 1.098, 18.05], [7.543, 2.933, 19.496], [5.808, 0.592, 23.602], [9.318, 1.639, 19.798], [2.383, 4.146, 16.318], [7.56, 1.738, 23.186], [4.372, 4.072, 17.869], [9.312, 9.651, 22.077], [2.513, 6.84, 19.667], [9.319, 5.845, 23.608], [4.07, 2.988, 21.598], [2.26, 9.339, 19.914], [4.068, 5.514, 21.794], [3.885, 8.31, 16.089], [9.403, 0.462, 16.025], [5.84, 4.056, 20.032], [7.471, 9.465, 17.926], [9.304, 3.035, 23.562], [7.558, 2.985, 21.601], [2.315, 9.656, 22.071], [6.043, 6.949, 18.992], [0.563, 5.513, 21.794], [4.264, 7.934, 19.445], [2.346, 1.603, 19.862], [0.485, 2.618, 19.478], [5.799, 1.6, 19.54], [9.759, 8.702, 14.958], [10.452, 3.582, 17.55], [5.918, 0.389, 17.953], [9.942, 5.801, 15.902], [0.56, 8.238, 21.594], [7.569, 6.992, 23.186], [0.511, 4.127, 15.7], [7.57, 8.236, 21.596], [3.833, 1.468, 17.823], [7.143, 5.807, 14.909], [5.91, 5.7, 16.969], [9.352, 5.23, 18.143], [5.679, 8.577, 12.742], [8.175, 2.294, 16.071], [9.068, 2.697, 12.81], [9.205, 0.296, 13.312], [10.089, 2.776, 14.712], [5.883, 1.496, 16.272], [7.272, 7.776, 13.913], [2.297, 4.121, 19.723], [4.225, 2.724, 16.132], [9.141, 6.988, 19.082], [9.271, 10.365, 11.027], [0.714, 8.928, 17.741], [9.32, 0.149, 18.268], [8.858, 7.261, 12.575], [3.26, 1.762, 13.967], [2.569, 4.107, 12.892]]}, "structure_after_r2SCAN": {"cell_angstrom": [10.5, 10.5, 29.0], "elements": "O O O O O O Si Si Si O O O Si O Si Si Si Si O O O O O Si O O O Si O O Si O O O Si O O O Si O O Si O O O O O Si Si O Si O O O O O Si O O Si O Si O Si Si Si O O Si O O O O Hf Hf O Hf Hf O O Hf O O O Hf O O O O O O O Hf O Hf O O O O O Hf Hf O O O Hf Hf Hf O Hf O Hf O O O Hf O Hf O O O O O Hf O O O O O Hf O O Hf O Hf O O O Hf O O Hf Hf O O O Y Sc O Y Sc O O O Y O Sc O Y O Sc O O O", "tags": "11001100000011010001100001110101101101101100000100001011100001010101011112222112122221212122212121222122211211112112121221211112221211111111221211111111111111111111", "positions_angstrom": [[1.134, 6.254, 12.071], [3.344, 5.447, 10.818], [2.245, 6.961, 6.176], [9.739, 0.756, 5.389], [2.608, 1.835, 11.46], [7.578, 10.101, 9.897], [4.377, 3.445, 6.957], [8.325, 4.834, 6.738], [2.793, 5.748, 7.104], [3.972, 4.904, 6.325], [1.731, 2.239, 9.028], [9.006, 8.667, 5.717], [3.532, 2.609, 12.514], [4.078, 7.929, 10.777], [6.05, 4.673, 8.966], [4.804, 9.079, 11.707], [5.438, 9.182, 6.794], [8.047, 7.608, 6.514], [8.058, 1.578, 7.16], [1.12, 3.923, 10.939], [1.431, -0.103, 13.896], [2.16, 9.079, 7.927], [0.265, 2.458, 6.966], [9.608, 6.411, 8.749], [4.755, 3.789, 8.518], [6.784, 3.793, 10.072], [8.185, 3.408, 14.124], [10.432, 9.998, 14.452], [3.973, 8.956, 6.118], [7.724, 2.262, 11.867], [6.451, 1.424, 7.038], [5.025, 2.798, 11.994], [6.632, 4.698, 12.472], [10.213, 9.863, 7.596], [9.968, 6.29, 11.804], [10.453, 1.675, 11.112], [1.187, 9.284, 5.519], [5.596, 6.084, 9.608], [7.198, 4.656, 13.975], [9.506, 5.06, 7.85], [9.544, 6.0, 10.27], [2.08, 5.009, 11.675], [5.422, 9.258, 8.437], [1.712, 4.614, 7.576], [3.032, 2.526, 6.844], [6.487, 8.022, 6.387], [5.645, 2.652, 6.326], [4.075, 6.582, 9.872], [9.346, 2.083, 6.3], [3.34, 6.514, 8.417], [2.411, 8.58, 6.391], [6.914, 4.845, 7.584], [3.574, 10.106, 15.466], [8.411, 7.38, 8.123], [0.483, 9.486, 10.034], [3.752, 9.654, 12.874], [1.321, 2.328, 10.571], [0.404, 7.352, 8.52], [8.251, 6.157, 5.801], [1.647, 2.975, 7.598], [6.047, 0.08, 6.234], [3.032, 0.053, 13.989], [5.942, 1.275, 8.571], [6.55, 3.311, 11.586], [10.173, 9.781, 5.975], [6.078, 10.379, 9.436], [8.738, 3.546, 5.816], [5.112, 10.36, 10.76], [0.667, 8.96, 8.54], [9.484, 4.975, 12.572], [6.422, 8.079, 15.443], [1.651, 6.084, 17.533], [2.979, 7.248, 14.949], [3.214, 4.246, 21.614], [10.211, 4.24, 21.62], [1.462, 0.104, 21.322], [1.467, 6.829, 22.715], [8.437, 8.074, 19.021], [6.645, 9.236, 19.52], [8.465, 5.355, 21.335], [3.186, 0.026, 17.874], [8.465, 0.106, 21.329], [6.716, 5.685, 23.146], [1.446, 2.826, 21.131], [4.963, 1.576, 22.715], [8.524, 1.355, 17.626], [3.212, 0.436, 23.132], [10.314, 9.153, 19.445], [6.71, 2.874, 23.099], [4.719, 6.678, 17.07], [3.222, 8.129, 23.078], [4.981, 8.078, 21.127], [1.458, 1.577, 22.714], [4.978, 9.263, 17.493], [4.972, 6.831, 22.714], [8.444, 4.087, 17.278], [10.217, 8.126, 23.092], [5.962, 4.288, 15.018], [3.218, 5.689, 23.138], [3.205, 2.876, 23.081], [6.717, 9.491, 21.61], [1.539, 7.684, 19.006], [10.213, 0.431, 23.14], [4.966, 0.106, 21.32], [6.722, 8.127, 23.09], [4.996, 2.647, 19.075], [1.263, 7.298, 15.764], [6.716, 4.24, 21.623], [10.226, 4.053, 19.424], [3.478, 5.166, 17.703], [1.454, 0.885, 17.62], [8.394, 2.816, 19.047], [6.708, 0.431, 23.138], [10.174, 1.497, 19.382], [3.217, 3.899, 15.998], [8.461, 1.577, 22.722], [5.235, 3.989, 17.515], [10.212, 9.49, 21.613], [3.392, 6.681, 19.239], [10.22, 5.684, 23.144], [4.971, 2.827, 21.134], [3.156, 9.198, 19.441], [4.969, 5.353, 21.33], [4.559, 8.258, 15.707], [10.077, 0.321, 15.79], [6.731, 3.923, 19.583], [8.307, 9.34, 17.51], [10.204, 2.874, 23.098], [8.459, 2.824, 21.137], [3.215, 9.495, 21.607], [6.868, 6.832, 18.604], [1.463, 5.352, 21.329], [5.102, 7.847, 19.012], [3.2, 1.447, 19.355], [1.352, 2.442, 18.992], [6.635, 1.454, 19.121], [10.396, 8.416, 14.878], [11.291, 3.331, 17.044], [6.734, 0.242, 17.525], [10.91, 5.478, 15.419], [1.461, 8.077, 21.129], [8.469, 6.831, 22.721], [1.397, 3.812, 15.141], [8.471, 8.075, 21.132], [4.699, 1.372, 17.39], [7.75, 6.019, 14.644], [6.755, 5.647, 16.679], [10.234, 5.011, 17.623], [6.078, 8.538, 12.524], [8.864, 2.171, 15.648], [9.491, 3.045, 12.495], [9.218, -0.31, 13.385], [10.69, 2.631, 14.189], [6.686, 1.347, 15.828], [7.796, 8.113, 13.691], [3.152, 3.975, 19.298], [5.025, 2.706, 15.81], [9.954, 6.859, 18.408], [9.307, 10.182, 11.066], [1.77, 8.679, 17.275], [10.102, 0.052, 17.881], [9.32, 7.694, 12.209], [3.518, 1.686, 13.91], [2.714, 4.039, 12.958]]}, "run_times": ["melt and quench of 2 cells with the learned potential PET-MAD, 64 runs (164 atoms): 2,066 to 5,312 s each on 4 vCPUs (AMD EPYC, Intel Xeon).", "r²SCAN relaxation, 128 runs (164 atoms): 88 to 698 s each on 16 vCPUs (AMD EPYC, Intel Xeon).", "HSE06 single point, 4 runs (164 atoms): 453 to 908 s each on 16 vCPUs (AMD EPYC, Intel Xeon)."]}